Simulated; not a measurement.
{"material": "amorphous Al₅₁Si₂₉B₂₀ oxynitride with 11% N", "family": "silicate glasses and oxynitrides", "design": {"base": "Al", "second": "B", "second_percent": 20, "third": "Si", "third_percent": 29, "fourth": null, "fourth_percent": 0, "nitrogen": 11}, "nominal_atomic_percent": {"Al": 19.93, "B": 7.81, "N": 6.7, "O": 54.22, "Si": 11.33}, "method": "The learned potential PET-MAD-S 1.6 cooled 6 melts of about 102 atoms (starting temperature 3700 to 4400 K) at 100 to 120 K/ps, with its pressure corrected to DFT's, to 45% of their starting temperature, and then to 300 K in a few ps. r²SCAN+rVV10 then relaxed each glass's atoms and volume at 0 K. Springs kept the hot anions from pairing. So fast a quench leaves more disorder than a real glass has, and the composition may really crystallise or unmix. VASP then calculated the cells in r²SCAN+rVV10 at one k-point, without spin. A cell counts as relaxed if no force is over 0.15 eV/Å. A learned potential proposes how the ions follow a strain or a field, and directions in which it slides are pinned. That can leave one cell's modulus a fifth too high. The moduli are Voigt's averages, an upper bound. Neighbours are counted within 1.32 times the cation's usual distance to its three nearest anions, and their means are over the cations. The mean bond length averages each kind of bond's median. The formation energy is from the elements' crystals and molecules, whose runs had their own cutoff and k-meshes, with no correction. The electrons' responses are plain r²SCAN's. The spectrum is of independent electrons on a finer mesh, with the empty bands raised by HSE06's shift. Tauc's line is fitted where α is 30,000 to 200,000 per cm, and no gap is given where it ends well below the cells' lowest transitions. The index is at 633 nm, from ε∞ in a finite field, with that spectrum's dispersion.", "check_against_measurements": {"summary": "Against measurements on dense films and bulk glasses of oxides and oxynitrides, this method's mean error, and its root-mean-square error in a change, were: density 1% low and 5% (45 cases); Young's modulus 18% low and 21% (29 cases); index 1% high and 3% (34 cases); dielectric constant κ 3% low and 37% (76 cases); Tauc gap 13% low and 23% (31 cases, and 1 with no value). Over amorphous materials of all sorts, they were 1% high and 2% for 50 bond lengths, and 1% high and 13% for 53 coordination numbers. No formation energy or thermal conductivity was compared.", "properties": {"density": {"bar": "met", "least_change_taken_as_resolved": "12%"}, "Young's modulus": {"bar": "missed, with an error in a change of 21% (23% among films), against a bar of 11% and 64% for predicting no change", "least_change_taken_as_resolved": "26%"}, "refractive index": {"bar": "missed, with an error in a change of 4.1% among films, against a bar of 3.5% and 19% for predicting no change", "least_change_taken_as_resolved": "7%"}, "dielectric constant κ": {"bar": "missed, with an error in a change of 37% (45% among films), against a bar of 15% and 90% for predicting no change", "least_change_taken_as_resolved": "57%"}, "Tauc gap": {"bar": "missed, with an error in a change of 23%, against a bar of 9% and 39% for predicting no change", "least_change_taken_as_resolved": "26%"}, "mean bond length": {"bar": "missed, with an error in a change of 2.7% among films, against a bar of 2% and 22% for predicting no change", "least_change_taken_as_resolved": "4%"}, "mean coordination number": {"bar": "missed, with an error in a change of 13% (15% among films), against a bar of 10% and 69% for predicting no change", "least_change_taken_as_resolved": "17%"}}}, "caution": "Some of these results are doubtful; see the notes after them.", "density_g_per_cm3": {"mean": 2.628, "standard_error": 0.062, "cells": 6}, "youngs_modulus_gpa": {"mean": 105.74, "standard_error": 6.535, "cells": 6}, "refractive_index": {"mean": 1.621, "standard_error": 0.02, "cells": 4}, "static_dielectric_constant": {"mean": 6.197, "standard_error": 0.217, "cells": 4}, "tauc_gap_ev": {"mean": 5.961, "standard_error": 0.089, "cells": 4}, "mean_coordination": {"mean": 3.962, "standard_error": 0.024, "cells": 6}, "mean_bond_length_angstrom": {"mean": 1.694, "standard_error": 0.003, "cells": 6}, "formation_energy_ev_per_atom": {"mean": -2.734, "standard_error": 0.01, "cells": 6}, "reuss_lower_bound_on_youngs_modulus_gpa": 99.739, "neighbours": {"Al": {"N": {"number": 0.537, "median_distance_angstrom": 1.859}, "O": {"number": 3.777, "median_distance_angstrom": 1.799}}, "B": {"N": {"number": 0.562, "median_distance_angstrom": 1.427}, "O": {"number": 2.417, "median_distance_angstrom": 1.386}}, "N": {"Al": {"number": 1.585, "median_distance_angstrom": 1.859}, "B": {"number": 0.659, "median_distance_angstrom": 1.427}, "Si": {"number": 0.927, "median_distance_angstrom": 1.701}}, "O": {"Al": {"number": 1.385, "median_distance_angstrom": 1.799}, "B": {"number": 0.352, "median_distance_angstrom": 1.386}, "Si": {"number": 0.727, "median_distance_angstrom": 1.626}}, "Si": {"N": {"number": 0.551, "median_distance_angstrom": 1.701}, "O": {"number": 3.478, "median_distance_angstrom": 1.626}}}, "spectrum": {"note": "Near and below the gap it includes the defect states that so fast a quench leaves.", "photon_energy_ev": [5.0, 5.5, 6.0, 6.5, 7.0, 7.5, 8.0, 8.5, 9.0], "epsilon_2": [0.01, 0.035, 0.064, 0.107, 0.233, 0.412, 0.718, 0.988, 1.318]}, "notes_on_the_results": {"known_limit": "Over the 6 cells of amorphous Al₅₁Si₂₉B₂₀ oxynitride with 11% N, 4 of the 48 B atoms have only two neighbours. The learned potential's fast quench often leaves such atoms, so boron's coordination here, and the properties that depend on it, needn't be a real glass's.", "remarks": ["HSE06's highest filled and lowest empty levels at Γ, which may be a defect's, lie 5.03, 4.86, 4.59, 4.59 eV apart in the cells. It puts the six levels on each side of the gap 1.04 eV further apart, on average, than r²SCAN does.", "Tauc's line is fitted to the cells' mean r²SCAN spectrum of independent electrons, raised by that much, where α is 30,000 to 200,000 cm⁻¹. α first reaches 10,000 cm⁻¹ at 5.95 eV and 100,000 cm⁻¹ at 7.65 eV.", "The cells' own indices are 1.641, 1.564, 1.622, 1.654, and those cells' mean density is 2.636 g/cm³."]}, "run_times": ["melt and quench on the learned potential PET-MAD-S 1.6 (with VASP's single points, to correct its pressure), 6 runs (97 to 105 atoms): 6,130 to 7,881 s each on 4 vCPUs (AMD EPYC).", "r²SCAN+rVV10 relaxation in VASP, 6 runs (97 to 105 atoms): 225 to 916 s each on 16 vCPUs (AMD EPYC, Intel Xeon).", "r²SCAN response to a field in VASP, 4 runs (97 to 105 atoms): 959 to 2,254 s each on 16 vCPUs (AMD EPYC).", "r²SCAN+rVV10 force constants in VASP, 4 runs (97 to 105 atoms): 491 to 636 s each on 16 vCPUs (AMD EPYC).", "r²SCAN+rVV10 elastic constants in VASP, 6 runs (97 to 105 atoms): 550 to 866 s each on 16 vCPUs (AMD EPYC, Intel Xeon).", "HSE06 levels in VASP, 4 runs (97 to 105 atoms): 87 to 181 s each on 16 vCPUs (AMD EPYC, Intel Xeon).", "r²SCAN optical spectrum in VASP, 4 runs (97 to 105 atoms): 346 to 595 s each on 16 vCPUs (AMD EPYC, Intel Xeon)."]}